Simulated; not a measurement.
{"formula": "Sc2MgSn3", "space_group": "C2/c", "property": "relaxed structure and formation energy", "method": {"name": "r²SCAN", "program": "dft", "known_error": "On alloys and other crystals with few anions or none in our tests, it missed measured formation enthalpies by 0.05 eV per atom and volumes by 1.5% on average. Its competing phases and elements may have used any of our builds. Put on one zero, their energies agreed within 0.13 meV per atom in nine of ten, but about one magnetic run in fifty ended in another state."}, "notes": ["A learned potential took the relaxation's first steps, and DFT finished it. No distortion of lower symmetry was looked for, except any that an order of spins or orbitals brings, so the crystal may be unstable against one.", "The values with spin–orbit coupling rest on a further run, with no atom moved. All the others leave it out.", "The hull is built from a list of measured and predicted phases of these elements, in the same method. Most of those were relaxed by a learned potential and then loosely by DFT, which in a few left the potential's cell as it was.", "In our tests the cohesive energies of 22 transition metals missed by 0.4 eV per atom on average, and a compound carries its elements' errors in proportion.", "The states at the Fermi level are averaged over about 0.1 eV.", "A label such as Sn1 counts that element's sites, in the structure's order.", "The formation energy is relative to hcp Sc (ferromagnetic in r²SCAN, unlike the real metal; the moments lower that metal by about 40 meV per Sc atom), hcp Mg and grey Sn.", "Our list of phases has no other structure of this formula, so none was compared.", "r²SCAN puts grey tin, the reference for Sn, about 0.1 eV per atom too far below white tin, the metal (against the real difference in Mehl et al., arXiv:2010.07168). So a metal's formation energy can be about 0.1 eV too high for each Sn atom, as our fit to measured intermetallics also finds, with a wide scatter. That changes its energy above the hull only where elemental Sn is a competing phase."], "values": {"formation_energy_eV_per_atom": -0.473, "energy_above_hull_meV_per_atom": 58, "cohesive_energy_eV_per_atom": 3.73, "band_gap_eV": 0.0, "states_at_fermi_level_per_eV_per_atom": 0.44, "unenhanced_sommerfeld_coefficient_mJ_per_K2_per_mol_of_atoms": 1.03, "density_g_per_cm3": 5.68, "volume_Å3_per_atom": 22.92, "magnetic_order": "none", "formation_energy_with_spin_orbit_eV_per_atom": -0.473, "band_gap_with_spin_orbit_eV": 0.0, "states_at_fermi_level_with_spin_orbit_per_eV_per_atom": 0.44, "dimensions_of_bonding": 3, "is_polar": false, "nearest_neighbours_Å": {"Sc–Sn": 2.98, "Mg–Sn": 2.99}, "neighbours": {"Sc": "8 Sn at 2.98 to 3.32 Å, 3 Sc (1 at 3.32 and 2 at 3.37 Å) and 1 Mg at 3.37 Å", "Mg": "8 Sn at 2.99 to 3.57 Å, 2 Mg at 3.14 Å and 2 Sc at 3.37 Å", "Sn1": "4 Sc (2 at 2.98 and 2 at 3.20 Å), 4 Mg (2 at 2.99 and 2 at 3.57 Å) and 4 Sn (2 at 3.14 and 2 at 3.47 Å)", "Sn2": "6 Sc at 2.98 to 3.32 Å, 2 Mg at 3.05 and 3.29 Å and 4 Sn (1 at 3.13, 2 at 3.37 and 1 at 3.47 Å) [cuboctahedron]"}, "lowest_mixture_of_other_formulas": [{"formula": "ScSn", "space_group": "I4_1/amd", "share_of_atoms": 0.5, "formation_energy_eV_per_atom": -0.695, "structure_is_by_analogy": true}, {"formula": "Mg2Sn", "space_group": "Fm-3m", "share_of_atoms": 0.25, "formation_energy_eV_per_atom": -0.26, "structure_is_from": "the Materials Project"}, {"formula": "ScSn2", "space_group": "I4_1/amd", "share_of_atoms": 0.25, "formation_energy_eV_per_atom": -0.473, "structure_is_from": "the Materials Project"}], "energy_above_that_mixture_meV_per_atom": 58}, "structure": {"cell": {"a": 15.706, "b": 5.976, "c": 5.946, "beta": 99.75}, "sites": [["Sc", "8f", 0.1642, 0.1336, 0.0818], ["Mg", "4e", 0, 0.4163, 0.25], ["Sn", "4e", 0, 0.9158, 0.25], ["Sn", "8f", 0.1707, 0.3674, 0.578]], "relaxed_in": "r²SCAN", "before_relaxation": {"source": "a calculated one from the Alexandria database", "space_group": "C2/c", "cell": {"a": 15.72, "b": 6.006, "c": 5.956, "beta": 99.39}, "sites": [["Sc", "8f", 0.1646, 0.1337, 0.0826], ["Mg", "4e", 0, 0.4161, 0.25], ["Sn", "4e", 0, 0.916, 0.25], ["Sn", "8f", 0.1701, 0.3679, 0.5787]]}}, "notes_on_the_results": {"notes": ["The relaxed crystal is itself among the listed phases, one from Alexandria.", "No lower state came from starting with parallel spins."]}, "run_times": {"relaxation_and_ground_state": ["The learned potential PET-MAD, first guess at the structure, which DFT may not use (12 atoms): 11 s on 4 vCPUs (Intel Xeon).", "r²SCAN single point, 2 runs (12 atoms): 13 s (120 k-points, light settings) and 18 s (48 k-points, spin-polarised) on 4 vCPUs (AMD EPYC).", "r²SCAN single point, 3 runs (12 atoms): from 6 s (120 k-points, spin-polarised, light settings) to 15 s (405 k-points) on 16 vCPUs (AMD EPYC), summing to 30 s.", "r²SCAN relaxation (12 atoms, 160 k-points, 6 steps): 18 s on 16 vCPUs (AMD EPYC).", "r²SCAN single point with band energies (12 atoms, 160 k-points, bands at 258 k-points): 23 s on 16 vCPUs (AMD EPYC).", "r²SCAN single point with density of states (12 atoms, 75 k-points, 600-point k-mesh for the density of states): 14 s on 16 vCPUs (AMD EPYC).", "r²SCAN+SOC single point with density of states (12 atoms, 75 k-points, 600-point k-mesh for the density of states): 43 s on 16 vCPUs (AMD EPYC).", "Together these used 37 vCPU-minutes."]}}